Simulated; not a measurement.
{"formula": "BaO", "space_group": "Fm-3m", "property": "a structure, formation energy and energy above competing phases from up to four learned potentials", "method": {"name": "a look by learned potentials, starting from the crystal as relaxed in r²SCAN", "program": "UPET 0.3.1; MACE 0.3.16; ASE 3.30", "run_in": "the learned potential PET-MAD", "as_run": ["Learned potentials relaxed the crystal again, with its symmetry kept, so the structure and all values here come from their relaxations and not from DFT's. They give no moments and no gap. This is PET-MAD's structure."], "in_general": "Up to four learned potentials, and not DFT, relax the crystal, its elements and its likeliest competing phases: PET-MAD 1.6 and PET-OMATPES, which learned r²SCAN, and PET-OMat and MACE-MPA-0, which learned PBE. The first that suits it gives the values. None has dispersion or tells magnetic orders apart. For nine in ten dense, nonmagnetic crystals, volume was within 1% of r²SCAN's, and energy above competing phases within 25 meV per atom. ASE relaxes each structure, and our own scripts compare their energies. A gas is taken as a solid, with a fixed correction to r²SCAN's gas in the potentials that learned that functional."}, "notes": ["potential | learned from | space group | volume (Å³ per atom) | formation energy (eV per atom) | height above the lowest mixture (meV per atom) | height above the formula's lowest other listed structure (meV per atom)", "Fixed settings of the potentials' relaxations of a crystal and its competing phases, unless a run says otherwise: BFGS moves the atoms and the cell together, in steps of up to 0.15 Å, until the forces are under 0.003 eV/Å or ten energies in a row lie within 0.04 meV per atom. It stops after 300 steps, or fewer in a cell of over 20 atoms, and has then settled only if its energy moved by under 2 meV per atom in the last fifth of those steps."], "caution": "Some of these results are doubtful; see the notes after them.", "structure": {"cell": {"a": 5.544}, "sites": [["Ba", "4a", 0, 0, 0], ["O", "4b", 0.5, 0.5, 0.5]], "relaxed_in": "r²SCAN", "starting_structure": "a measured one from the Crystallography Open Database"}, "values": {"volume_in_a_learned_potential_at_its_own_relaxed_structure_in_Å³_per_atom": 21.26, "formation_energy_in_a_learned_potential_at_its_own_relaxed_structures_in_eV_per_atom": -2.791, "energy_above_competing_phases_in_a_learned_potential_at_its_own_relaxed_structures_in_meV_per_atom": -519}, "notes_on_the_results": {"notes": ["Learned potentials relaxed the crystal again, with its symmetry kept, so the structure and all values here come from their relaxations and not from DFT's. They give no moments and no gap. This is PET-MAD's structure.", "Relaxed BaO: space group Fm-3m, 2 atoms in the primitive cell, 21.26 Å³ per atom, 5.99 g/cm³", "{\"group\": \"Fm-3m\", \"cell\": {\"a\": 5.541}, \"sites\": [[\"Ba\", \"4a\", 0, 0, 0], [\"O\", \"4b\", 0.5, 0.5, 0.5]]}", "Neighbours: Ba has 6 O at 2.77 Å [BaO₆ octahedron]. O has 6 Ba at 2.77 Å. The shortest Ba–Ba distance is 3.92 Å.", "PET-MAD | r²SCAN | Fm-3m | 21.26 | −2.791 | −519 | −10", "PET-OMATPES | r²SCAN | Fm-3m | 21.23 | −2.825 | −546 | −9", "PET-OMat | PBE | Fm-3m | 22.06 | −2.474 | −482 | −14", "MACE-MPA-0 | PBE | Fm-3m | 21.83 | −2.417 | −439 | −4", "Each potential's energies are on its own scale. It relaxed the elements too, and the listed phases that were likeliest to compete: 2 compounds of other formulas and 2 other structures of this formula. In PET-MAD the energy above these competing phases is −519 meV per atom, which is the height above the mixture.", "In each potential, the lowest mixture is 70% Ba₄O₃ (from Alexandria, space group R-3m) and 30% BaO₂ (from the Materials Project, space group I4/mmm), by atoms. In each potential, the formula's lowest other listed structure is BaO (from the Materials Project, space group Cmcm).", "The two that learned PBE differ by over 40 meV per atom in a height, although their atoms are arranged alike, so at least one of them is far off here.", "Relaxing the crystal took 2 steps in PET-MAD, 2 steps in PET-OMATPES (from PET-MAD's result), 2 steps in PET-OMat and 2 steps in MACE-MPA-0."]}, "run_times": {"this_calculation": ["The learned potentials MACE-MPA-0, PET-MAD, PET-OMat and PET-OMATPES, relaxation in each, 9 runs: from 13 s (2 atoms) to 48 s (8 atoms) on 4 vCPUs (AMD EPYC), summing to 4.2 min."]}}